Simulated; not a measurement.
{"formula": "SrCa(CO3)2", "space_group": "Pmc2_1", "property": "surface energy and band edges", "of": {"face": "(1 0 1)", "terminations": ["O (out of CO), with Sr (out of SrO) at 0.73 Å and CO at 1.09 Å beneath it as cut", "O (out of SrO), with O at 0.54 Å, C (out of CO) at 0.79 Å and Ca at 0.91 Å beneath it as cut"]}, "method": {"name": "r²SCAN on a slab", "program": "dft"}, "notes": ["The cut isn't flat, but goes round some atoms.", "The cut breaks 12.1 Sr–O (2.56 to 2.78 Å) and 6.9 Ca–O (2.37 to 2.40 Å) bonds per nm², for the two new faces together.", "The slab's two sides differ, so its energy and stress are their means, and any pair of numbers is in the order of the terminations.", "The slab is bare and stoichiometric. A learned potential (PET-OMat) chose its cut.", "The remaining notes are on the crystal's structure and ground state.", "The gap in r²SCAN is typically 20 to 30% too narrow, by our tests."], "caution": "Some of these results are doubtful; see the notes after them.", "structure": {"cell": {"a": 5.246, "b": 6.393, "c": 7.343}, "sites": [["Sr", "2a", 0, 0.1115, 0], ["Ca", "2b", 0.5, 0.4823, 0.2947], ["C", "2a", 0, 0.4139, 0.5835], ["C", "2b", 0.5, 0.0383, 0.3222], ["O", "2a", 0, 0.2436, 0.6702], ["O", "2b", 0.5, 0.1504, 0.881], ["O", "4c", 0.211, 0.4923, 0.041], ["O", "4c", 0.2884, 0.1372, 0.2967]], "relaxed_in": "r²SCAN", "starting_structure": "a calculated one from the Materials Project", "slab": {"atoms": 100, "thickness_A": 21.3, "surface_cell": {"a": 6.39, "b": 9.02, "gamma": 90.0}}}, "values": {"mean_surface_energy_J_per_m2": null, "ionisation_energy_eV": null, "electron_affinity_eV": null}, "ground_state": {"method": "r²SCAN", "program": "dft", "energy_above_hull_meV_per_atom": 3, "magnetic_order": "none"}, "notes_on_the_results": {"notes": ["As cut, the slab has an electric field inside, from a polar cut or from charge that passes between its sides, and it wasn't relaxed. Another termination of this face needn't have one. Such a field tilts a slab's levels, and makes its energy depend on its thickness. So its figures are unreliable, and none is given as a value."], "on_the_method": {"known_error": "None applies, since it gives no value."}}, "run_times": {"this_property": ["The learned potential PET-OMat, first guess at the structure, which DFT may not use (20 atoms): 13 s on 4 vCPUs (AMD EPYC).", "The learned potential PET-OMat, screening and relaxations of candidate slabs, 5 runs (at most 128 atoms): from 2.4 min (1 face) to 12 min (12 faces) on 16 vCPUs, summing to 30 min.", "r²SCAN single point, 15 runs: from 19 s (40 atoms, 12 k-points, cell with vacuum) to 6.5 min (100 atoms, 54 k-points, cell with vacuum) on 16 vCPUs (AMD EPYC), summing to 23 min.", "r²SCAN single point, 7 runs: from 20 s (20 atoms, 48 k-points) to 42 s (40 atoms, 4 k-points, cell with vacuum) on 4 vCPUs (AMD EPYC), summing to 3.3 min.", "r²SCAN relaxation in a fixed cell, 4 runs (cell with vacuum): from 29 s (40 atoms, 12 k-points, 7 steps) to 49 s (60 atoms, 12 k-points, 7 steps) on 16 vCPUs (AMD EPYC), summing to 2.5 min.", "r²SCAN single point with band energies, 2 runs (60 atoms, 12 k-points, cell with vacuum): 76 s (bands at 16 k-points) and 98 s (bands at 22 k-points) on 16 vCPUs (AMD EPYC).", "r²SCAN single point with band energies, 2 runs (20 atoms, bands at 1 k-point): 13 s (24 k-points) and 19 s (36 k-points) on 4 vCPUs (AMD EPYC).", "HSE06 single point with band energies (20 atoms, 24 k-points, bands at 2 k-points): 20 s on 16 vCPUs (AMD EPYC).", "HSE06 single point, 2 runs (40 atoms, cell with vacuum): 4.9 min (4 k-points) and 5.4 min (6 k-points) on 16 vCPUs (AMD EPYC).", "Together these used 19 vCPU-hours.", "These runs were for 5 cuts of its faces together."]}}